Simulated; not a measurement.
{"material": "amorphous SiO₂/largely crystalline HfO₂ with an oxide layer of 50% Dy and 50% Pa", "family": "dipole layers between amorphous silica and largely crystalline hafnia", "design": {"dopant": "Dy", "codopant": "Pa", "share": 50}, "added_cations_1e14_per_cm2": {"Dy": 3.63, "Pa": 3.63}, "method": "Learned potentials made this structure. NEP89 quenched the two films, and PET-MAD relaxed them, and then, with every mass set to 25 u, melted the middle of the stack at 5000 K, held it at 3200 K for 4.5 ps, cooled it to 1400 K in 9 ps and then to 100 K, and relaxed it. r²SCAN in our DFT code at 500 eV (PAW, Γ point, dipole correction) then relaxed it for up to 12 steps, towards 0.12 eV/Å. Atoms tagged 0 stayed where the potentials put them, and those tagged 2 moved as one body. The undoped stacks' and crystalline oxides' values were calculated beforehand in our DFT code, with the same PAW files. A threshold shift is the vacuum step of a blank, which is the same stack with a layer of HfO₂, less this stack's. The learned potential is poor for open 4f shells, so it melted Y in place of Dy, and only the DFT relaxation tells the two apart. There Dy is trivalent, with its 4f electrons held in the core, so their levels are left out of the gap.", "check_against_measurements": "This method missed its check: for six elements, differences between mean shifts were 0.32 V off, where 0.25 was allowed and predicting no change gives 0.44. That supports a large change's direction, and not its size. The other quantities are unchecked. Measured with Dy alone, in other stacks: about −0.25 V from a 1 nm cap, of which an unknown share reached the interface (Van Elshocht et al., Journal of Vacuum Science and Technology B 27, 209, 2009). No measured shift was compared for Pa.", "limits": "There is no silicon channel, gate metal or fixed charge, and the layer was put at the interface by hand. The potentials have no explicit long-range electrostatics. PET-MAD's energies favour large dipoles more than r²SCAN's do, so it probably exaggerates differences between layers. The slab's free faces can set its gap. The melt's height is fixed by an assumed volume for each oxide, which the added thickness mostly repeats.", "note": "This is one small glass. Its step scatters from glass to glass by 0.6 to 1.2 V, depending on the layer, so only the mean of many is a prediction. A state's shares are as our DFT code divides it among the atoms, and another division would give other shares.", "caution": "Some of these results are doubtful; see the notes after them.", "zero_of_the_shifts": "The blank only adds HfO₂ to HfO₂, which should shift nothing, yet its vacuum step lies 0.26 ± 0.05 V from that of the stack with no layer, for an unknown cause. So the zero of these shifts is unsure by about that much, and those from the blank were mostly more negative than the measured ones. This layer's mean shift is negative from the blank and positive from the stack with no layer, so the calculation doesn't show which way it moves a threshold.", "threshold_shift_of_all_cells_V": {"mean": -0.192, "standard_error": 0.068, "cells": 128, "mean_from_the_stack_with_no_layer": 0.073}, "r2SCAN": {"vacuum_step_hafnia_less_silica_eV": -0.179, "slab_gap_eV": 2.999, "highest_filled_state_shares": {"O": 0.95, "Si": 0.0, "Hf": 0.04, "Dy": 0.0, "Pa": 0.01}, "lowest_empty_state_shares": {"O": 0.09, "Si": 0.0, "Hf": 0.0, "Dy": 0.0, "Pa": 0.91}, "threshold_shift_V": -0.617, "largest_force_left_eV_per_angstrom": 0.099, "dopants": {"Dy": {"effective_coordination_number": 4.73, "oxygen_bond_angstrom": 2.227, "share_of_its_oxygens_on_Si": 0.41, "share_of_its_oxygens_on_Hf": 0.47}, "Pa": {"effective_coordination_number": 4.97, "oxygen_bond_angstrom": 2.163, "share_of_its_oxygens_on_Si": 0.23, "share_of_its_oxygens_on_Hf": 0.68}}, "Si_O_Si_bridges": 42, "oxygens_on_one_Si": 11, "O_O_bonds": 0}, "structure_from_the_learned_potentials": {"cell_angstrom": [10.5, 10.5, 30.0], "elements": "O Si O O Si O O O Si O O O Si Si O O Si O O Si Si Si O O O O O O O Si Si O O Si O Si Si O Si O O O O O O O Si O O Si O Si O Si O Si O O O Si O O O Si O O Si Si O O O O O O Hf O O Hf O Hf O Hf O O Hf O O O O O O Hf O O Hf Hf O O Hf O Hf O O O O O O Hf Hf Hf O Hf O Hf Hf O Hf O O O O Hf O O O Hf Hf O O Hf O O O Hf O O Hf O O O Hf O O O Dy O O O Pa Dy O Pa O O Pa O O O O O Dy O O O Pa O Dy O", "tags": "111010011110011110000000011011011100110100001000111110100110100100001011222122221211212122112121111122112111112221121122112212211222121112221221111111111111111111111111", "positions_angstrom": [[5.914, 7.535, 15.41], [6.616, 7.229, 13.932], [6.0, 6.192, 9.337], [5.727, 4.44, 7.549], [2.08, 9.501, 13.068], [9.86, 3.636, 6.15], [4.069, 10.345, 7.888], [5.877, 7.948, 12.664], [9.882, 4.448, 15.98], [6.975, 3.905, 9.944], [3.454, 8.808, 12.621], [3.89, 1.062, 5.546], [5.192, 7.603, 6.334], [5.357, 1.354, 11.301], [0.779, 4.726, 10.14], [3.236, 5.729, 9.34], [1.621, 5.961, 9.471], [2.062, 2.992, 5.898], [9.553, 6.292, 6.308], [6.739, 4.906, 8.707], [4.602, 10.347, 6.343], [10.162, 10.208, 6.775], [0.714, 2.523, 8.086], [4.682, 3.587, 5.461], [3.867, 2.398, 7.804], [1.482, 7.191, 10.542], [0.048, 5.318, 20.806], [0.279, 1.008, 5.978], [8.838, 2.024, 9.614], [8.756, 8.894, 9.498], [3.622, 2.554, 6.184], [0.038, 5.878, 12.352], [3.804, 1.926, 11.705], [4.826, 8.717, 11.759], [6.201, 0.14, 6.51], [4.479, 6.776, 9.177], [1.392, 6.848, 12.117], [1.747, 0.182, 12.048], [4.22, 1.172, 8.83], [2.943, 0.773, 9.717], [7.399, 4.626, 5.573], [4.439, 8.884, 5.636], [8.222, 4.952, 8.02], [5.248, 6.187, 5.539], [5.52, 1.496, 9.674], [1.017, 6.368, 8.015], [5.783, 4.693, 5.957], [9.318, 7.638, 8.643], [9.52, 2.956, 15.591], [0.143, 4.336, 11.624], [10.375, 0.097, 16.647], [2.281, 1.319, 11.066], [8.672, 5.445, 15.556], [8.778, 4.847, 6.474], [5.366, 10.264, 11.594], [7.301, 9.563, 7.013], [8.658, 9.953, 6.234], [0.794, 1.774, 10.442], [1.009, 8.197, 12.991], [10.303, 7.266, 7.399], [6.82, 2.111, 11.725], [10.142, 0.188, 8.33], [4.367, 7.405, 7.704], [7.958, 2.889, 10.713], [7.586, 9.566, 8.616], [0.325, 8.695, 6.745], [10.347, 1.604, 9.097], [0.586, 2.57, 6.47], [9.121, 3.693, 11.574], [6.732, 8.081, 6.611], [9.058, 9.17, 10.951], [4.482, 7.952, 10.343], [8.771, 9.434, 22.524], [5.271, 6.711, 22.723], [1.772, 8.185, 24.109], [1.985, 10.089, 14.523], [3.513, 1.79, 24.533], [0.018, 0.349, 23.003], [5.264, 4.182, 22.527], [0.018, 5.598, 23.01], [7.482, 2.717, 20.463], [5.273, 8.185, 24.114], [0.656, 2.939, 20.122], [5.175, 4.409, 19.393], [7.019, 0.347, 23.01], [3.477, 0.201, 20.954], [7.017, 1.787, 24.538], [5.271, 9.615, 18.18], [0.021, 9.48, 24.476], [1.769, 6.711, 22.721], [7.696, 4.408, 18.181], [5.346, 2.885, 20.591], [1.768, 1.461, 22.717], [7.023, 1.787, 15.894], [8.765, 2.934, 24.114], [1.964, 8.205, 20.584], [0.154, 7.536, 16.476], [7.052, 0.068, 20.918], [5.67, 1.044, 17.3], [4.383, 2.606, 17.069], [1.766, 2.933, 24.11], [7.024, 9.481, 24.486], [1.228, 3.53, 12.495], [6.7, 5.658, 13.609], [3.521, 7.041, 24.533], [2.096, 1.434, 18.212], [7.555, 0.602, 18.117], [4.378, 4.535, 17.459], [0.411, 9.025, 17.852], [1.422, 5.993, 17.224], [0.018, 1.786, 24.534], [3.519, 5.598, 23.008], [8.77, 6.712, 22.722], [1.777, 1.239, 20.179], [5.238, 6.462, 20.124], [8.768, 1.464, 22.721], [1.949, 4.368, 20.367], [8.709, 6.682, 18.849], [3.523, 9.483, 24.485], [0.022, 7.039, 24.537], [5.265, 1.364, 19.367], [8.858, 1.448, 16.799], [5.276, 9.432, 22.528], [5.269, 1.46, 22.724], [7.072, 5.739, 20.903], [8.772, 8.185, 24.111], [7.018, 5.596, 23.011], [9.282, 9.463, 19.087], [2.074, 2.658, 15.252], [3.518, 0.347, 23.007], [7.009, 4.229, 24.488], [1.775, 9.432, 22.524], [10.379, 0.636, 20.916], [5.265, 2.935, 24.113], [9.386, 2.269, 18.512], [3.436, 5.756, 20.956], [5.215, 9.853, 20.164], [8.76, 4.184, 22.53], [7.023, 7.037, 24.539], [1.766, 4.182, 22.527], [8.586, 0.989, 19.919], [0.011, 4.229, 24.484], [3.514, 4.232, 24.485], [1.492, 9.738, 19.514], [7.229, 6.312, 17.062], [3.132, 5.698, 16.123], [2.501, 4.763, 18.462], [3.972, 8.147, 20.289], [2.348, 0.794, 16.283], [4.365, 8.397, 16.69], [10.379, 4.708, 17.525], [8.94, 4.38, 19.649], [0.667, 5.16, 15.19], [4.439, 0.075, 15.982], [2.661, 4.285, 14.105], [5.937, 4.77, 16.267], [8.079, 7.906, 14.132], [3.25, 2.816, 20.647], [2.627, 6.064, 12.768], [2.322, 9.235, 17.05], [9.896, 7.09, 14.435], [1.434, 7.267, 18.807], [4.52, 3.63, 13.95], [5.162, 6.622, 18.102], [8.589, 7.97, 20.516], [0.012, 7.892, 21.096], [6.625, 3.772, 14.568], [6.506, 8.138, 20.135]]}, "structure_after_r2SCAN": {"cell_angstrom": [10.5, 10.5, 30.0], "elements": "O Si O O Si O O O Si O O O Si Si O O Si O O Si Si Si O O O O O O O Si Si O O Si O Si Si O Si O O O O O O O Si O O Si O Si O Si O Si O O O Si O O O Si O O Si Si O O O O O O Hf O O Hf O Hf O Hf O O Hf O O O O O O Hf O O Hf Hf O O Hf O Hf O O O O O O Hf Hf Hf O Hf O Hf Hf O Hf O O O O Hf O O O Hf Hf O O Hf O O O Hf O O Hf O O O Hf O O O Dy O O O Pa Dy O Pa O O Pa O O O O O Dy O O O Pa O Dy O", "tags": "111010011110011110000000011011011100110100001000111110100110100100001011222122221211212122112121111122112111112221121122112212211222121112221221111111111111111111111111", "positions_angstrom": [[5.913, 7.215, 15.366], [6.64, 7.011, 13.894], [6.006, 6.196, 9.326], [5.727, 4.44, 7.549], [2.043, 9.381, 13.0], [9.86, 3.636, 6.15], [4.069, 10.345, 7.888], [5.864, 7.766, 12.652], [9.862, 4.161, 15.869], [6.956, 3.874, 9.927], [3.464, 8.705, 12.669], [3.89, 1.062, 5.546], [5.192, 7.603, 6.334], [5.34, 1.254, 11.338], [0.793, 4.663, 10.095], [3.244, 5.713, 9.316], [1.625, 5.922, 9.459], [2.062, 2.992, 5.898], [9.553, 6.292, 6.308], [6.739, 4.906, 8.707], [4.602, 10.347, 6.343], [10.162, 10.208, 6.775], [0.714, 2.523, 8.086], [4.682, 3.587, 5.461], [3.867, 2.398, 7.804], [1.472, 7.127, 10.549], [0.083, 4.922, 20.696], [0.279, 1.008, 5.978], [8.814, 2.009, 9.568], [8.749, 8.887, 9.506], [3.622, 2.554, 6.184], [0.037, 5.754, 12.318], [3.761, 1.77, 11.731], [4.834, 8.62, 11.803], [6.201, 0.14, 6.51], [4.479, 6.776, 9.177], [1.392, 6.728, 12.113], [1.726, -0.052, 11.85], [4.22, 1.172, 8.83], [2.883, 0.842, 9.639], [7.399, 4.626, 5.573], [4.439, 8.884, 5.636], [8.222, 4.952, 8.02], [5.248, 6.187, 5.539], [5.503, 1.42, 9.712], [1.017, 6.368, 8.015], [5.783, 4.693, 5.957], [9.318, 7.638, 8.643], [9.433, 2.696, 15.435], [0.157, 4.229, 11.574], [10.414, -0.165, 16.569], [2.239, 1.227, 11.044], [8.664, 5.199, 15.492], [8.778, 4.847, 6.474], [5.394, 10.168, 11.645], [7.301, 9.563, 7.013], [8.658, 9.953, 6.234], [0.748, 1.729, 10.459], [1.002, 8.062, 12.991], [10.303, 7.266, 7.399], [6.8, 2.057, 11.719], [10.142, 0.188, 8.33], [4.367, 7.405, 7.704], [7.934, 2.845, 10.695], [7.586, 9.566, 8.616], [0.325, 8.695, 6.745], [10.347, 1.604, 9.097], [0.586, 2.57, 6.47], [9.122, 3.627, 11.537], [6.732, 8.081, 6.611], [9.065, 9.189, 10.951], [4.467, 7.936, 10.346], [8.808, 8.995, 22.404], [5.309, 6.272, 22.604], [1.81, 7.746, 23.989], [1.905, 10.115, 14.379], [3.551, 1.35, 24.413], [0.056, -0.09, 22.883], [5.302, 3.742, 22.407], [0.056, 5.158, 22.89], [7.505, 2.292, 20.345], [5.311, 7.745, 23.994], [0.665, 2.529, 19.981], [5.188, 3.974, 19.263], [7.057, -0.092, 22.89], [3.534, -0.216, 20.836], [7.055, 1.348, 24.418], [5.323, 9.196, 18.069], [0.059, 9.041, 24.356], [1.807, 6.271, 22.601], [7.7, 4.051, 18.058], [5.36, 2.458, 20.483], [1.805, 1.022, 22.597], [7.004, 1.497, 15.802], [8.803, 2.494, 23.994], [2.003, 7.812, 20.468], [0.165, 7.222, 16.404], [7.122, -0.395, 20.78], [5.718, 0.646, 17.179], [4.364, 2.186, 16.988], [1.803, 2.494, 23.99], [7.062, 9.041, 24.366], [1.241, 3.394, 12.416], [6.788, 5.454, 13.52], [3.558, 6.602, 24.413], [2.075, 1.054, 18.132], [7.616, 0.17, 17.93], [4.369, 4.147, 17.374], [0.473, 8.749, 17.72], [1.416, 5.637, 17.146], [0.055, 1.347, 24.414], [3.557, 5.158, 22.888], [8.808, 6.272, 22.602], [1.804, 0.839, 20.095], [5.256, 6.034, 20.04], [8.806, 1.025, 22.601], [1.939, 3.955, 20.256], [8.737, 6.264, 18.783], [3.561, 9.044, 24.365], [0.06, 6.599, 24.418], [5.33, 0.944, 19.251], [8.864, 1.144, 16.658], [5.314, 8.992, 22.408], [5.307, 1.021, 22.604], [7.115, 5.271, 20.777], [8.81, 7.745, 23.991], [7.056, 5.157, 22.892], [9.316, 9.064, 18.988], [2.148, 2.513, 15.189], [3.556, -0.092, 22.887], [7.046, 3.79, 24.368], [1.813, 8.993, 22.404], [10.402, 0.23, 20.8], [5.303, 2.496, 23.993], [9.343, 1.922, 18.4], [3.462, 5.32, 20.834], [5.266, 9.419, 20.054], [8.797, 3.744, 22.41], [7.06, 6.598, 24.419], [1.803, 3.743, 22.407], [8.626, 0.541, 19.756], [0.048, 3.79, 24.364], [3.552, 3.793, 24.365], [1.548, 9.358, 19.412], [7.214, 5.979, 17.04], [3.132, 5.401, 16.032], [2.489, 4.366, 18.333], [4.012, 7.724, 20.196], [2.463, 0.597, 16.199], [4.318, 8.013, 16.63], [10.366, 4.348, 17.415], [8.897, 3.955, 19.574], [0.648, 4.868, 15.078], [4.456, -0.293, 15.884], [2.703, 4.094, 14.029], [5.927, 4.434, 16.191], [8.076, 7.738, 14.109], [3.273, 2.406, 20.538], [2.616, 5.923, 12.742], [2.327, 8.994, 16.865], [9.872, 6.842, 14.399], [1.529, 6.932, 18.663], [4.573, 3.451, 13.869], [5.126, 6.215, 18.023], [8.628, 7.566, 20.421], [0.055, 7.501, 20.962], [6.679, 3.532, 14.478], [6.527, 7.686, 20.015]]}, "notes_on_the_results": {"known_limit": "Where our DFT code holds a lanthanide's 4f shell in the core, it uses pslibrary's PAW files with an added f projector. That projector was set by agreement with VASP, so a repeat in VASP isn't wholly independent. "}, "run_times": ["melt and quench of 2 cells with the learned potential PET-MAD, 64 runs (168 atoms): 2,068 to 5,717 s each on 4 vCPUs (AMD EPYC, Intel Xeon).", "r²SCAN relaxation in our DFT code, 128 runs (168 atoms): 324 to 1,745 s each on 16 vCPUs (AMD EPYC, Intel Xeon).", "HSE06 single point in our DFT code, 4 runs (168 atoms): 558 to 1,203 s each on 16 vCPUs (AMD EPYC, Intel Xeon)."]}